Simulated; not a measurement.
{"formula": "ZnPtSbO6", "space_group": "P-31c", "property": "surface energy and work function", "of": {"face": "(1 0 -1 2)", "termination": "2 O, with 2 O at 0.41 Å and PtSb at 0.71 Å beneath it as cut"}, "method": {"name": "r²SCAN on a slab", "program": "dft", "known_error": "In our r²SCAN tests on four faces of Fe and Ni, work functions were 0.25 to 1.0 eV too low, and Fe's mean surface energy matched measurement; other magnets' are untested."}, "notes": ["The slab was started in the crystal's magnetic order, and no other was tried at the face.", "The surface stress is rough: in our test on one face of a metal, it went from 0.8 to 1.9 N/m with the mesh and the thickness.", "The cut breaks 6.2 Zn–O (2.13 Å), 3.1 Pt–O (1.98 Å) and 3.1 Sb–O (2.00 Å) bonds per nm², for the two new faces together.", "The slab is bare and stoichiometric. A learned potential (PET-OMat) chose its cut and starting positions, from which r²SCAN relaxed it. A reconstruction may have been missed, and no other thickness was tried.", "The values leave out spin–orbit coupling.", "The remaining notes are on the crystal's structure and ground state.", "Without a U, r²SCAN can turn an insulating oxide or halide with moments into a metal.", "r²SCAN can give a metal moments that are too large, or that the real one lacks, and can choose the wrong order."], "caution": "The crystal's structure or ground state is in some doubt; see the notes after the results.", "values": {"surface_energy_J_per_m2": 1.01, "work_function_eV": 6.88, "tensile_surface_stress_averaged_over_directions_N_per_m": 1.7, "outer_atoms_move_out_from_slab_middle_A": {"O": 0.02}}, "structure": {"cell": {"a": 5.179, "c": 8.751}, "sites": [["Zn", "2b", 0, 0, 0], ["Pt", "2c", "1/3", "2/3", 0.25], ["Sb", "2d", "2/3", "1/3", 0.25], ["O", "12i", 0.0022, 0.3493, 0.1299]], "relaxed_in": "r²SCAN", "starting_structure": "a calculated one from the Alexandria database", "slab": {"atoms": 72, "thickness_A": 12.5, "surface_cell": {"a": 5.18, "b": 12.53, "gamma": 90.0}}}, "ground_state": {"method": "r²SCAN", "program": "dft", "energy_above_hull_meV_per_atom": 104, "magnetic_order": "ferromagnetic"}, "notes_on_the_results": {"notes": ["The remaining notes are on the crystal's structure and ground state.", "The Pt ions lie on a symmetry axis and, by a rough count from the net moment, may have their d level partly filled. Uniform strains that split it led to no clearly lower state, but no run started from a Jahn–Teller distortion that alternates from ion to ion. So r²SCAN could have missed a gap that needs such a distortion, or an order of the orbitals or charges.", "Spin–orbit coupling takes the ground state's density of states at the Fermi level from 0.34 to 0.55 per eV per atom. So large a change may come from a sharp peak, and is then unreliable.", "Spin–orbit coupling takes the ground state's largest spin moment from 0.24 to 0.13 μB."]}, "run_times": {"this_property": ["The learned potential PET-OMat, first guess at the structure, which DFT may not use (18 atoms): 8 s on 4 vCPUs (AMD EPYC).", "The learned potential PET-OMat, screening and relaxations of candidate slabs, 4 runs: from 98 s (at most 96 atoms, 1 face) to 7.0 min (at most 96 atoms, 11 faces) on 16 vCPUs (AMD EPYC), summing to 16 min.", "r²SCAN relaxation in a fixed cell, 3 runs (spin-polarised, cell with vacuum): from 3.6 min (72 atoms, 35 k-points, 6 steps) to 15 min (90 atoms, 21 k-points, 6 steps) on 16 vCPUs, summing to 27 min.", "r²SCAN single point, 6 runs (spin-polarised): from 2.0 min (18 atoms, 1,188 k-points) to 15 min (90 atoms, 44 k-points, cell with vacuum) on 16 vCPUs, summing to 40 min.", "Together these used 22 vCPU-hours.", "These runs were for 3 cuts of its faces together."]}}